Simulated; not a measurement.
{"formula": "GdMoO5", "space_group": "P2_1/c", "property": "refractive index and optical absorption", "method": {"name": "r²SCAN by independent particles, moved to HSE06's gap, without excitons, local fields, phonons or spin–orbit coupling", "program": "dft", "known_error": "We have no test on magnets, and in our tests on 54 other crystals with direct gaps over 1.2 eV, it missed the refractive index measured below the gap by 3% on average."}, "notes": ["In a magnet one shift for all transitions is crude, and those within an ion's own shell, which colour many such crystals, are missing. r²SCAN misplaces the f levels of Gd, so the transitions from or to them are unreliable.", "The onsets share the error of HSE06's gap. In our tests on 25 oxides of early transition metals to which it gave 2 to 4 eV, HSE06 missed the measured gap, mostly an edge of absorption, by 0.4 eV on average, and was usually too wide.", "The remaining notes are on the crystal's structure and ground state.", "The gap in r²SCAN is typically 20 to 30% too narrow, by our tests.", "r²SCAN can choose the wrong magnetic order, or give one to a crystal that really has none."], "caution": "The crystal's structure or ground state is in some doubt; see the notes after the results.", "structure": {"cell": {"a": 5.324, "b": 12.596, "c": 6.927, "beta": 116.42}, "sites": [["Gd", "4e", 0.1575, 0.0612, 0.2839], ["Mo", "4e", 0.4176, 0.1361, 0.8554], ["O", "4e", 0.0455, 0.5549, 0.9884], ["O", "4e", 0.2101, 0.0578, 0.9551], ["O", "4e", 0.2693, 0.6596, 0.419], ["O", "4e", 0.2722, 0.2389, 0.2659], ["O", "4e", 0.4845, 0.5771, 0.8392]], "relaxed_in": "r²SCAN", "starting_structure": "a calculated one from the Alexandria database"}, "values": {"refractive_index_at_long_wavelengths": 2.0, "electronic_permittivity": 3.99, "refractive_index_at_589_nm": 2.05, "refractive_index_at_589_nm_by_polarisation": {"at 16° from a": 2.03, "along b": 2.05, "at 42° from c": 2.06}, "birefringence_at_long_wavelengths": 0.021, "birefringence_at_589_nm": 0.026, "abbe_number": 28, "onset_of_direct_absorption_at_1_per_μm_eV": 3.89, "onset_above_band_gap_eV": 0.12, "onset_of_direct_absorption_at_10_per_μm_eV": 5.1, "direct_absorption_at_589_nm_per_μm": 0, "efficiency_of_an_ideal_solar_cell_0.5_μm_thick_by_direct_absorption_percent": 0.1}, "ground_state": {"method": "r²SCAN", "program": "dft", "energy_above_hull_meV_per_atom": 53, "magnetic_order": "antiferromagnetic", "kind_of_order_is_decided_in_this_method": false}, "notes_on_the_results": {"notes": ["Every transition is moved up by 1.15 eV, which makes the least direct gap 3.89 eV, as in HSE06. The band gap in HSE06 is 3.77 eV, and without phonons nothing is absorbed between the two.", "The transition across r²SCAN's least direct gap, at Γ, is weak: its Kane energy 2|p|²/m is 0.11 eV, as a mean over polarisations. That is summed over the 2 transitions within about 0.03 eV of the lowest. The first transition at that point whose mean Kane energy is 1 eV or more lies 2.01 eV higher.", "Some polarisation reaches 1 per μm at 3.89 eV, and at 3.97 eV all of them do, a spread of 0.08 eV. The first polarisation lies at 51° from c and the last at 27° from a, 87° apart.", "Up to 11 eV, the mean ε₂, smoothed, has peaks of 0.59 at 4.1 eV, 0.88 at 5.1 eV, 6.2 at 6.1 eV and 4.8 at 10.7 eV.", "The remaining notes are on the crystal's structure and ground state.", "The magnetic order is undecided, since the lowest states are too close to rank with confidence."]}, "run_times": {"this_property": ["HSE06 single point with band energies (28 atoms, 18 k-points, bands at 8 k-points, spin-polarised): 3.3 min on 16 vCPUs (AMD EPYC).", "r²SCAN single point with independent-particle optics, 2 runs (28 atoms, 96 k-points, spin-polarised): 3.1 min (1 k-point for the optics, 113 empty bands) and 57 min (156 empty bands) on 16 vCPUs (AMD EPYC).", "Together these used 17 vCPU-hours."]}}